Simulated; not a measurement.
{"formula": "Mg2CoRh5B2", "space_group": "P4/mbm", "property": "Bader charges", "method": {"name": "r²SCAN, with Bader's analysis of the density", "program": "our DFT code", "known_error": "In our tests on over 100 crystals, our DFT code's and VASP's mean charges of an element differed by 0.01 e in the median, and by about 0.3 e at most, in perchlorates, where our DFT code's match a calculation with all the electrons."}, "notes": ["Sites are numbered by element in the order of the structure's list, and are given only where an element's atoms differ by 0.05 e or more.", "A Bader charge is not an oxidation state: in a salt it's usually smaller, and in an alloy it also counts how the atoms share the space.", "Our own script averages the atoms' charges, and gives any maximum of the density on a bond between two like atoms of a non-metal or metalloid to those atoms.", "Electrons between the atoms, as in an electride, count as an atom's unless the density has a maximum there.", "The remaining notes are on the crystal's structure and ground state.", "r²SCAN can give a metal moments that are too large, or that the real one lacks, and can choose the wrong order."], "values": {"mean_charges_e": {"Mg": 1.63, "Co": 0.33, "Rh": -0.71, "B": -0.02}, "charges_of_unlike_sites_e": {"Rh1": -0.67, "Rh2": -0.72}, "mean_basin_volumes_Å3": {"Mg": 5.3, "Co": 11.1, "Rh": 17.9, "B": 7.2}}, "structure": {"cell": {"a": 9.312, "c": 2.901}, "sites": [["Mg", "4g", 0.1761, 0.6761, 0], ["Co", "2a", 0, 0, 0], ["Rh", "2c", 0, 0.5, 0.5], ["Rh", "8j", 0.0712, 0.2151, 0.5], ["B", "4g", 0.3734, 0.8734, 0]], "relaxed_in": "r²SCAN", "starting_structure": "a calculated one from the Materials Cloud three-dimensional crystals database, as copied in the data set Massive Atomic Diversity"}, "ground_state": {"method": "r²SCAN", "program": "our DFT code", "energy_above_hull_meV_per_atom": 0, "magnetic_order": "ferromagnetic"}, "run_times": {"this_property": ["Our DFT code, r²SCAN single point with Bader charges (20 atoms, 384 k-points, spin-polarised): 67 s on 16 vCPUs (AMD EPYC)."]}}